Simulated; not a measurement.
{"formula": "FrUBr6", "space_group": "R-3m", "property": "refractive index and optical absorption", "method": {"name": "r²SCAN+U by independent particles, moved to HSE06's gap, without excitons, local fields, phonons or spin–orbit coupling", "program": "dft", "known_error": "We have no test on magnets, and in our tests on 54 other crystals with direct gaps over 1.2 eV, it missed the refractive index measured below the gap by 3% on average."}, "notes": ["In a magnet one shift for all transitions is crude, and those within an ion's own shell, which colour many such crystals, are missing. With uranium, spin–orbit coupling could lower the edge by anything from almost nothing to about 1.2 eV, and no value from this spectrum is corrected for that. If p, d or f levels of uranium form a band edge, spin–orbit coupling mixes them, which can brighten a weak or forbidden transition, though not one that parity forbids. r²SCAN+U misplaces the f levels of uranium, so the transitions from or to them are unreliable.", "Spin–orbit coupling, which is left out, splits a partly filled f shell, and may change the gap and this spectrum markedly.", "The onsets share the error of HSE06's gap. We have no test on such magnets, and in our tests on four magnetic dioxides of actinides HSE06 missed the measured gap by 0.3 eV on average.", "The remaining notes are on the crystal's structure and ground state.", "Nearly all the compounds of Fr from which the hull is built are copies of like elements' compounds, so a missing competing phase is likelier than usual.", "The ground state's moments on uranium are the spins alone, without the orbital moments that spin–orbit coupling brings. The real moments on uranium, and their order, may be quite different, or they may vanish.", "In our tests on UO₂, CeO₂ and CeF₃, the gap in r²SCAN+U was about 1 to 3 eV too narrow (against the measured gaps in Chen and Kaltsoyannis, J. Phys. Chem. C 126, 11426, 2022; Lukens et al., Chemical Science, 2023; and Itoh et al., Journal of Luminescence, 2009).", "With spin–orbit coupling a gap in r²SCAN+U is usually too narrow, so it needn't be nearer the real one than the gap without.", "r²SCAN+U can choose the wrong magnetic order, or give one to a crystal that really has none."], "caution": "Some of these results are doubtful; see the notes after them.", "values": {"refractive_index_at_long_wavelengths": 1.84, "electronic_permittivity": 3.4, "refractive_index_at_589_nm": 1.94, "birefringence_at_long_wavelengths": 0.001, "birefringence_at_589_nm": 0.004, "abbe_number": 8.9, "onset_of_direct_absorption_at_1_per_μm_eV": 2.82, "onset_above_band_gap_eV": 0.08, "onset_of_direct_absorption_at_10_per_μm_eV": 3.31, "direct_absorption_at_589_nm_per_μm": 0, "efficiency_of_an_ideal_solar_cell_0.5_μm_thick_by_direct_absorption_percent": 6.7}, "structure": {"cell": {"a": 7.583, "c": 20.729}, "sites": [["Fr", "3a", 0, 0, 0], ["U", "3b", 0, 0, 0.5], ["Br", "18h", 0.1669, 0.8331, 0.4246]], "relaxed_in": "r²SCAN+U (U = 1 eV on uranium)", "starting_structure": "a guess, made by putting other elements into another crystal's structure, with its cell estimated from like compounds, by learned potentials and a fit to DFT's volumes"}, "ground_state": {"method": "r²SCAN+U", "program": "dft", "energy_above_hull_meV_per_atom": 0, "magnetic_order": "antiferromagnetic"}, "notes_on_the_results": {"notes": ["Every transition is moved up by 0.91 eV, which makes the least direct gap 2.77 eV, as in HSE06. The band gap in HSE06 is 2.74 eV, and without phonons nothing is absorbed between the two.", "The transition across r²SCAN+U's least direct gap is forbidden or nearly so: its Kane energy 2|p|²/m is under 0.01 eV. The first transition at that point whose mean Kane energy is 1 eV or more lies 2.19 eV higher.", "The polarisations' onsets lie close together: their spread, from where one reaches 1 per μm to where all do, is 0.07 eV.", "Up to 10 eV, the mean ε₂, smoothed by 0.1 eV, has peaks of 2.1 at 3.9 eV, 2.7 at 5.3 eV, 3.2 at 6.6 eV and 3.2 at 9.4 eV.", "Sunlight (AM1.5G) offers 3.6 mA/cm² above the band gap of 2.74 eV, of which a film 500 nm thick on a mirror, with no reflection at its front, absorbs 3.0. With only the radiative loss of a perfect absorber with that gap, a film's efficiency would be 6.7%.", "The order of its spins splits polarisations that the given structure makes alike, so the spread of the onsets is unsure, and the birefringence may owe something to that order.", "The remaining notes are on the crystal's structure and ground state.", "The spins lie 7.6 Å or more apart and hardly couple, so they would be paramagnetic at all but the lowest temperatures."]}, "run_times": {"this_property": ["HSE06 single point with band energies, 2 runs (16 atoms, 8 k-points, bands at 5 k-points, spin-polarised): 9.9 to 12 min each on 32 vCPUs (Intel Xeon).", "PBEsol+U single point, 2 runs (16 atoms, 6 k-points, spin-polarised): 26 to 27 s each on 4 vCPUs (Intel Xeon).", "PBEsol+U search for the lowest filling of the orbitals (16 atoms, 6 k-points, spin-polarised, light settings): 87 s on 4 vCPUs (Intel Xeon).", "r²SCAN+U single point with independent-particle optics, 2 runs (16 atoms, 64 k-points, spin-polarised): 38 s (1 k-point for the optics, 60 empty bands) and 56 min (138 empty bands, k·p interpolation between the k-points) on 16 vCPUs (AMD EPYC).", "Together these used 27 vCPU-hours."]}}